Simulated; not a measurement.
{"formula": "EuCdSn", "space_group": "P6_3mc", "property": "magnetic ordering temperature, exchange couplings and magnons", "method": {"name": "r²SCAN+U (U = 5.4 eV on Eu) linear response, with a classical Monte Carlo", "program": "The DFT code and UppASD 6.0.2"}, "notes": ["These values belong to the calculated collinear order, which may well not be the real one, and another order would have others.", "The spins are turned slightly, with all the electrons free to relax, and the energy is mapped on E = −Σ J e·e over pairs of unit vectors, so a positive J favours parallel spins.", "The model leaves out anisotropy, which can hold a collinear order against a small gain.", "The Curie–Weiss temperature is much rougher than an ordering temperature, and can have the wrong sign where couplings compete.", "A coupling's neighbours are the number of such pairs that an atom of its first site has, on average.", "The values leave out spin–orbit coupling.", "The remaining notes are on the crystal's structure and ground state.", "r²SCAN puts Eu's filled 4f levels too high, which narrows the gap of a compound of divalent Eu or closes it, and its volume can be 5% too small.", "r²SCAN can choose the wrong magnetic order in a metal."], "caution": "Some of these results are doubtful; see the notes after them.", "values": {"curie_temperature_K": null, "mean_field_temperature_K": null, "curie_weiss_temperature_K": -0.034, "model_keeps_the_order": false, "magnon_bandwidth_meV": null, "mean_spins_with_what_they_induce_μB": {"Eu": 7.03}, "chief_couplings": [{"pair": "Eu–Eu", "distance_Å": 3.93, "neighbours": 2, "J_meV": 2.37}, {"pair": "Eu–Eu", "distance_Å": 4.94, "neighbours": 6, "J_meV": -0.32}, {"pair": "Eu–Eu", "distance_Å": 6.31, "neighbours": 12, "J_meV": 0.22}, {"pair": "Eu–Eu", "distance_Å": 7.85, "neighbours": 2, "J_meV": 0.35}, {"pair": "Eu–Eu", "distance_Å": 9.28, "neighbours": 12, "J_meV": -0.14}, {"pair": "Eu–Eu", "distance_Å": 9.41, "neighbours": 6, "J_meV": -0.39}, {"pair": "Eu–Eu", "distance_Å": 9.41, "neighbours": 6, "J_meV": 0.02}, {"pair": "Eu–Eu", "distance_Å": 11.61, "neighbours": 6, "J_meV": -0.18}, {"pair": "Eu–Eu", "distance_Å": 11.61, "neighbours": 6, "J_meV": -0.01}]}, "structure": {"cell": {"a": 4.94, "c": 7.853}, "sites": [["Eu", "2a", 0, 0, 0], ["Cd", "2b", "1/3", "2/3", 0.2022], ["Sn", "2b", "1/3", "2/3", 0.7889]], "relaxed_in": "r²SCAN", "starting_structure": "a calculated one from the Materials Project"}, "ground_state": {"method": "r²SCAN", "program": "dft", "energy_above_hull_meV_per_atom": 0, "magnetic_order": "ferromagnetic"}, "notes_on_the_results": {"notes": ["Europium's couplings are weak, so they can be sensitive to the PAW data, to the U, and to the orbitals on which that acts, which here are orthogonalised pseudo-atomic ones.", "In this calculation it is a metal.", "All of one atom's couplings add up to: Eu −0.02 meV. The model fades them out between 12 and 24 Å, and each sum is of the faded ones, though the chief couplings are given whole. Couplings that aren't listed change these sums markedly.", "Cooled in UppASD, the model ends in a spiral with a period of about 11 Å, 3.9 meV per spin below this order. In that state the Eu–Eu pairs at 6.31 Å that are parallel in this order have a mean cosine of −0.13, and the Eu–Eu pairs at 9.41 Å that are parallel in this order have a mean cosine of −0.45.", "In a classical Monte Carlo (UppASD) the cooled state orders at 18 K, against 30 K in mean field. Since that state isn't the collinear order that was calculated, neither of its temperatures is given as a value. Couplings from small turns may not hold so far from the calculated order, so they suggest only that turning some spins would lower it.", "The response is on a k-mesh of 700 points, with a smearing of 0.1 eV.", "A metal's distant couplings converge slowly. In our test on 142 metals of up to 16 atoms, by the force theorem, a k-mesh 1.5 times as fine, with the couplings faded out by 36 Å, changed the mean-field temperature by a median 1%. It changed those stiffnesses and magnon speeds that we would give as values by a median 3%, and one in ten by over 14%, and it reversed the order's stability against small turns in 9 of the metals."]}, "run_times": {"this_property": ["r²SCAN+U single point (6 atoms, 144 k-points, spin-polarised, light settings): 18 s on 4 vCPUs (AMD EPYC).", "r²SCAN+U single point with exchange couplings (6 atoms, 700 k-points, spin-polarised): 31 min on 60 vCPUs (Intel Xeon).", "UppASD, classical Heisenberg Monte Carlo temperature scan with the model's ground state (2 spins and 720 couplings per cell, supercells of some thousands of spins): 5.7 min on 2 vCPUs (Intel Xeon).", "Together these used 31 vCPU-hours."]}}